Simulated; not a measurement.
{"formula": "Mg3Pt2Ga3", "space_group": "Cmcm", "property": "plasma frequency and Fermi velocity", "method": {"name": "r²SCAN", "program": "The DFT code and BoltzTraP2 26.3.1", "known_error": "In our tests on 28 metals, its plasma frequencies missed the measured ones by 13% in the median and were mostly too high, most of all in the magnets Fe and FeSn, at 1.7 and 2.6 times the measured."}, "notes": ["BoltzTraP2 interpolated the bands from 2430 irreducible k-points. The sums over the Fermi surface are at 300 K, without spin–orbit coupling. The plasma frequency is Drude's, unscreened. All electrons are taken to have one mean free path λ, which isn't calculated. Correlations that make electrons heavier are left out."], "values": {"plasma_frequency_eV": 5.22, "rms_fermi_velocity_1e5_m_per_s": 7.34, "resistivity_times_mean_free_path_1e-16_ohm_m2": 14.0, "lowest_plasma_frequency_eV": 4.02, "highest_plasma_frequency_eV": 6.16, "resistivity_times_mean_free_path_along_best_axis_1e-16_ohm_m2": 10.5, "resistivity_times_mean_free_path_along_worst_axis_1e-16_ohm_m2": 21.3}, "structure": {"cell": {"a": 3.998, "b": 9.706, "c": 14.707}, "sites": [["Mg", "4c", 0, 0.1495, 0.25], ["Mg", "8f", 0, 0.4324, 0.1165], ["Pt", "8f", 0, 0.2833, 0.6141], ["Ga", "4c", 0, 0.8692, 0.25], ["Ga", "8f", 0, 0.1297, 0.0303]], "relaxed_in": "r²SCAN", "starting_structure": "a calculated one from the Alexandria database"}, "ground_state": {"method": "r²SCAN", "program": "dft", "energy_above_hull_meV_per_atom": 59, "magnetic_order": "none"}, "notes_on_the_results": {"notes": ["The plasma frequency is 6.16 eV along a, 5.27 along c and 4.02 along b, with a root mean square of 5.22. On their own k-mesh, these sums have 0.35 states per eV and atom at the Fermi level.", "The resistivity times λ is 10.5 × 10⁻¹⁶ Ω m² along a, 14.0 along c and 21.3 along b, with a harmonic mean of 14.0."]}, "run_times": {"this_property": ["r²SCAN single point with band energies, 11 runs (16 atoms, 160 k-points): from 7 s (bands at 60 k-points) to 73 s (bands at 320 k-points) on 16 vCPUs, summing to 7.7 min.", "BoltzTraP2, band interpolation and Boltzmann transport, 5 runs (16 atoms, 9 bands): from 6 s (159 irreducible k-points) to 47 s (2,430 irreducible k-points) on 4 vCPUs (AMD EPYC), summing to 80 s.", "Together these used 2.2 vCPU-hours."]}}